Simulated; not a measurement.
{"formula": "InGaS3", "space_group": "P6_1", "property": "lattice thermal conductivity", "of": {"temperature_K": 600}, "method": {"name": "the phonons' Boltzmann equation with three-phonon, four-phonon and isotope scattering, and wave-like tunnelling between branches, on forces from r²SCAN", "program": "The DFT code, phono3py 4.13 and FourPhonon 1.3, with our own scripts for the force constants", "known_error": "In our test of r²SCAN near 300 K on 44 crystals that are bonded in three dimensions, it lay typically 13% above single crystals' measured values and 50% above polycrystals', and one in ten was off by a factor of 2."}, "notes": ["The crystal is taken as perfectly ordered, and any mixing of its elements on one kind of site, as in a solid solution, would usually lower the conductivity, and greatly if their masses differ widely.", "The conductivity is a mean over directions, for the perfect lattice as it is at 0 K, whether or not that survives to this temperature.", "The force constants were fitted to the forces in 48 randomly displaced supercells, with Born charges found by perturbation theory with r²SCAN.", "The strongest bonds set the cubic forces' share, which says little of a loosely held atom.", "The carriers' medians are weighted by the heat that each mode carries, and that of the free path needn't be the product of the other two. These medians follow whichever modes still carry the heat, so more scattering can raise them.", "Branches are counted from the lowest at each wavevector.", "The phonons' mesh has 147 wavevectors, and a listed mode's share of the heat is that of all its equivalent wavevectors together. The modes nearest Γ also stand for the longer waves that the mesh misses, so their shares, and those of the lowest frequencies, depend on the mesh.", "Tunnelling between branches is in the conductivity, and is left out of the shares of the heat and of the medians.", "An element's sites are numbered in the order in which the structure lists them.", "Wavevectors q are in the reciprocal axes of the conventional cell.", "The remaining notes are on the crystal's structure and ground state.", "The gap in r²SCAN is typically 20 to 30% too narrow, by our tests."], "structure": {"cell": {"a": 6.777, "c": 18.056}, "sites": [["In", "6a", 0.003, 0.3323, 0], ["Ga", "6a", 0.0152, 0.3319, 0.6387], ["S", "6a", 0.0021, 0.7074, 0.011], ["S", "6a", 0.0295, 0.6596, 0.3523], ["S", "6a", 0.0399, 0.366, 0.1489]], "relaxed_in": "r²SCAN", "starting_structure": "a calculated one from the Materials Cloud three-dimensional crystals database, as copied in the data set Massive Atomic Diversity"}, "values": {"conductivity_W_per_m_K": 1.7, "conductivity_by_axis_W_per_m_K": {"a": 1.6, "b": 1.6, "c": 2.1}, "isotopically_pure_conductivity_W_per_m_K": 1.8, "conductivity_in_100_nm_grains_W_per_m_K": 1.1, "conductivity_by_axis_within_one_100_nm_grain_W_per_m_K": {"a": 0.99, "b": 0.99, "c": 1.3}, "frequency_below_which_heat_is_carried_in_100_nm_grains_cm-1": {"50%": 33, "90%": 68}, "percent_of_heat_by_the_lowest_three_branches_in_100_nm_grains": 65, "lattice_thermal_diffusivity_mm2_per_s": 1.0, "isochoric_heat_capacity_MJ_per_m3_K": 1.68, "heat_carriers": {"median_free_path_nm": 57, "median_speed_km_per_s": 2.0, "median_lifetime_ps": 25, "percent_of_heat_capacity_that_carries_half_the_heat": 0.39}, "frequency_below_which_heat_is_carried_cm-1": {"50%": 26, "90%": 50}, "percent_of_heat_by_frequency_cm-1": {"0 to 20": 30, "20 to 30": 30, "30 to 40": 24, "40 to 50": 7, "50 to 60": 3, "60 to 70": 2, "70 to 80": 1, "over 80": 5}, "percent_of_heat_by_branch": {"1": 33, "2": 28, "3": 15, "4": 7, "5": 8, "6": 1, "7 to 90": 8}, "modes_that_carry_the_most_heat": [{"branch": 2, "at": "q = (1/7, 0, 0)", "equivalent_wavevectors": 6, "frequency_cm-1": 19, "speed_km_per_s": 2.2, "lifetime_ps": 62, "percent_of_heat": 9.3}, {"branch": 1, "at": "q = (1/7, 0, 0)", "equivalent_wavevectors": 6, "frequency_cm-1": 16, "speed_km_per_s": 1.9, "lifetime_ps": 70, "percent_of_heat": 8.1}, {"branch": 3, "at": "q = (1/7, 0, 0)", "equivalent_wavevectors": 6, "frequency_cm-1": 28, "speed_km_per_s": 3.2, "lifetime_ps": 25, "percent_of_heat": 7.9}, {"branch": 1, "at": "q = (0, 0, 1/3)", "equivalent_wavevectors": 2, "frequency_cm-1": 15, "speed_km_per_s": 2.4, "lifetime_ps": 160, "percent_of_heat": 7.6}, {"branch": 2, "at": "q = (1/7, 0, 1/3)", "equivalent_wavevectors": 12, "frequency_cm-1": 22, "speed_km_per_s": 2.0, "lifetime_ps": 36, "percent_of_heat": 7.5}, {"branch": 5, "at": "q = (1/7, 0, 1/3)", "equivalent_wavevectors": 12, "frequency_cm-1": 39, "speed_km_per_s": 2.8, "lifetime_ps": 18, "percent_of_heat": 6.7}, {"branch": 1, "at": "q = (1/7, 0, 1/3)", "equivalent_wavevectors": 12, "frequency_cm-1": 21, "speed_km_per_s": 2.1, "lifetime_ps": 28, "percent_of_heat": 6.0}, {"branch": 2, "at": "q = (0, 0, 1/3)", "equivalent_wavevectors": 2, "frequency_cm-1": 15, "speed_km_per_s": 2.3, "lifetime_ps": 110, "percent_of_heat": 5.0}], "heat_capacity_weighted_anharmonic_linewidth_percent_of_frequency": 3.8, "cubic_forces_at_classical_thermal_displacements_percent_of_harmonic": 25, "four_phonon_percent_of_heat_carrying_phonons_scattering": 13, "tunnelling_percent_of_conductivity": 14}, "ground_state": {"method": "r²SCAN", "program": "dft", "energy_above_hull_meV_per_atom": 0, "magnetic_order": "none"}, "notes_on_the_results": {"notes": ["The conductivity would be 13% higher without four-phonon scattering, and unchanged in the relaxation-time approximation.", "Our own correction for the longest sound waves, which phono3py's mesh samples poorly, gives 21% of the conductivity.", "The grains' walls are taken to scatter every phonon. The conductivity in grains includes 0.24 W/(m K) of tunnelling, which was calculated again with the walls' scattering added to the modes' widths. The values by axis within one grain include tunnelling.", "Tunnelling isn't calculated again for the mean values without four-phonon scattering and with one isotope of each element, but is held at 0.24 W/(m K).", "By the fitted force constants, the lowest optical mode at Γ is 39 cm⁻¹, moving the atoms mostly perpendicular to c, with 43% of its kinetic energy on In, 35% on S (13% on S2 and 12% on S3) and 22% on Ga; and the lowest mode of the waves that double the cell, at A, is 22 cm⁻¹, moving the atoms mostly perpendicular to c, with 41% of its kinetic energy on In, 35% on S (12% on S2 and 12% on S3) and 24% on Ga. Under 40 cm⁻¹ the fit can be off by tens of cm⁻¹, and can hide a weak instability. A mode can be low because its atoms are heavy, so these shares needn't show which atom is held most loosely.", "A separate calculation of its harmonic spectrum, by frozen waves, found no imaginary mode at its own wavevectors."]}, "run_times": {"this_property": ["Drawing of randomly displaced supercells: 2 s on 4 vCPUs (Intel Xeon).", "r²SCAN single point, 52 runs: from 11 s (90 atoms, 3 k-points) to 78 s (150 atoms, 2×2×2 k-mesh) on 16 vCPUs, summing to 23 min.", "r²SCAN DFPT permittivity and Born charges with their ground state (30 atoms, 32 k-points, further k-points of its own for the field's response): 2.6 min on 4 vCPUs (Intel Xeon 6975P-C).", "phono3py and FourPhonon, phonon Boltzmann transport with three-phonon scattering and randomly sampled four-phonon processes, after a fit of force constants to given forces (30 atoms, 147 three-phonon q-points): 6.2 min on 16 vCPUs (AMD EPYC).", "Together these used 8.0 vCPU-hours."]}}